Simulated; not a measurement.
{"formula": "V6MoAl", "space_group": "Pm-3", "property": "electric field gradients and quadrupole couplings", "method": {"name": "r²SCAN", "program": "dft", "known_error": "In our tests on 74 crystals, 83 quadrupole couplings of various elements lay typically 10% from the measured ones, and within 25% four times in five, though small ones can be far off."}, "notes": ["The gradients are for atoms at rest. Vzz is the tensor's principal value of largest size. A coupling is the size of eQVzz/h, for the isotope's tabulated quadrupole moment Q (Stone, IAEA, INDC(NDS)-0833, 2021)."], "caution": "Some of these results are doubtful; see the notes after them.", "values": {"sites": {"V": {"Vzz_1e21_V_per_m2": -3.32, "asymmetry": 0.89, "Vzz_axis": "along ⟨100⟩", "isotope": "51V", "quadrupole_coupling_size_MHz": 4.18, "highest_NQR_line_MHz": 0.818}, "Mo": {"Vzz_1e21_V_per_m2": 0.0}, "Al": {"Vzz_1e21_V_per_m2": 0.0}}}, "structure": {"cell": {"a": 4.796}, "sites": [["V", "6f", 0.2476, 0, 0.5], ["Mo", "1a", 0, 0, 0], ["Al", "1b", 0.5, 0.5, 0.5]], "relaxed_in": "r²SCAN", "starting_structure": "a guess, made by putting other elements into a known structure and scaling its cell"}, "ground_state": {"method": "r²SCAN", "program": "dft", "energy_above_hull_meV_per_atom": 87, "magnetic_order": "none"}, "notes_on_the_results": {"notes": ["By Löwdin's projections, V's d orbitals hold 4.00 electrons, and dxy + dx²−y² − (dxz + dyz)/2 − dz² is +0.06, with z along the axis of Vzz. These counts move charge from anions to cations, so they compare only between sites with like neighbours, and to about 0.03 electron. A positive imbalance makes Vzz more positive, but uneven p orbitals, which aren't counted, often outweigh it.", "Where the asymmetry is near 1, Vzz's sign and axis say little.", "The remaining notes are on the crystal's structure and ground state.", "Another structure of this formula, one from OQMD in space group Amm2, lies 39 meV per atom below the crystal."]}, "run_times": {"this_property": ["r²SCAN single point with electric field gradients (8 atoms, 3,456 k-points): 13 s on 16 vCPUs (Intel Xeon).", "r²SCAN single point with electric field gradients (8 atoms, 13×13×13 k-mesh): 18 s on 4 vCPUs (Intel Xeon).", "r²SCAN single point (8 atoms, 864 k-points): 26 s on 4 vCPUs (Intel Xeon).", "Together these used 6.4 vCPU-minutes."]}}